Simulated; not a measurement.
{"formula": "CuPO4", "space_group": "P2_1/c", "property": "magnetic ground state among collinear orders", "method": {"name": "r²SCAN", "program": "dft", "known_error": "On insulators without a U in our tests, it told rightly whether a magnet has a net moment or is an antiferromagnet in 124 of 135, missed measured ordered moments by 0.4 μB on average, and gave an order to 9 of 22 that really have none. Its competing phases and elements may have used any of our builds. Put on one zero, their energies agreed within 0.13 meV per atom in nine of ten, but about one magnetic run in fifty ended in another state."}, "caution": "Some of these results are doubtful; see the notes after them.", "structure": {"cell": {"a": 4.644, "b": 8.533, "c": 7.673, "beta": 117.66}, "sites": [["Cu", "2a", 0, 0, 0], ["Cu", "2d", 0.5, 0, 0.5], ["P", "4e", 0.1395, 0.1775, 0.6878], ["O", "4e", 0.1322, 0.1408, 0.2069], ["O", "4e", 0.1742, 0.6263, 0.9908], ["O", "4e", 0.2056, 0.1122, 0.889], ["O", "4e", 0.4451, 0.1377, 0.6651]], "relaxed_in": "r²SCAN", "starting_structure": "a calculated one from the Materials Project"}, "values": {"magnetic_order": "none", "kind_of_order_is_decided_in_this_method": true, "net_moment_μB_per_formula_unit": 0.0}, "ground_state": {"method": "r²SCAN", "program": "dft", "energy_above_hull_meV_per_atom": 89}, "notes_on_the_results": {"notes": ["Another structure of this formula, one built by analogy with a form of AuPO₄, in space group C2/c, lies 15 meV per atom below the crystal.", "No lower state came from starting with parallel or opposed spins.", "In r²SCAN, a gap as narrow as this crystal's is often half the real one, or less."]}}